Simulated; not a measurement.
{"formula": "BaAu2AlSe4", "space_group": "I222", "property": "Mössbauer parameters", "of": {"nucleus": "197Au"}, "method": {"name": "r²SCAN+rVV10", "program": "dft", "known_error": "Those of linear gold(I) were 11 to 38% too small, and those of square-planar gold(III) up to 1.9 mm/s off, most of all where the measured one is near zero."}, "notes": ["Spin–orbit coupling is left out, which can move the gradients at and beside Au. In our tests it moved some heavy elements' by next to nothing, and Bi's in Bi₂Se₃ by over half."], "structure": {"cell": {"a": 6.915, "b": 7.206, "c": 8.251}, "sites": [["Ba", "2a", 0, 0, 0], ["Au", "4j", 0, 0.5, 0.1698], ["Al", "2c", 0, 0, 0.5], ["Se", "8k", 0.2003, 0.1949, 0.6643]], "relaxed_in": "r²SCAN+rVV10", "starting_structure": "a calculated one from the Alexandria database"}, "values": {"sites": {"Au": {"isomer_shift_mm_per_s": null, "quadrupole_splitting_mm_per_s": -2.32, "Vzz_1e21_V_per_m2": -21.8, "asymmetry": 0.12, "Vzz_axis": "towards a neighbouring Se"}}}, "ground_state": {"method": "r²SCAN+rVV10", "program": "dft", "energy_above_hull_meV_per_atom": 57, "magnetic_order": "none"}, "notes_on_the_results": {"notes": ["The parameters are for atoms at rest. Velocities are for the γ ray of 77.3 keV. The splitting has the sign of eQVzz, for the ground level's tabulated quadrupole moment Q of +547 mb (Stone, IAEA, INDC(NDS)-0833, 2021).", "At Au the isomer shift comes out as +0.04 mm/s.", "By Löwdin's projections in the DFT code, Au's d orbitals hold 9.66 electrons, and dxy + dx²−y² − (dxz + dyz)/2 − dz² is +0.22, with z along the axis of Vzz. These counts move charge from anions to cations, so they compare only between sites with like neighbours, and to about 0.03 electron. A positive imbalance makes Vzz more positive, but uneven p orbitals, which aren't counted, often outweigh it.", "The isomer shift is against a source in Pt, from the density at the nucleus by a straight line that is fitted to the measured shifts of 12 sites. It misses those by nearly a fifth of their range, so the shift isn't given as a value."]}, "run_times": {"this_property": ["r²SCAN+rVV10 single point with electric field gradients (8 atoms, 2,000 k-points): 2.9 min on 4 vCPUs (Intel Xeon).", "r²SCAN+rVV10 single point with electric field gradients on a coarser k-mesh as a check (8 atoms, 10×10×10 k-mesh): 2.5 min on 4 vCPUs (Intel Xeon).", "r²SCAN+rVV10 single point (8 atoms, 432 k-points): 49 s on 4 vCPUs (AMD EPYC).", "Together these used 25 vCPU-minutes."]}}